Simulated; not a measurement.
{"formula": "Rb2U3Se8", "space_group": "C2/m", "property": "refractive index and optical absorption", "method": {"name": "r²SCAN+rVV10 by independent particles, moved to HSE06's gap, without excitons, local fields, phonons or spin–orbit coupling", "program": "dft"}, "notes": ["Coordinates of k are in the reciprocal axes of the conventional cell.", "The remaining notes are on the crystal's structure and ground state.", "A partly filled 5f shell has several states in r²SCAN, and a calculation can end in one that is up to 0.1 eV per atom above the lowest, with another gap and another ranking of the magnetic orders.", "The ground state's moments on uranium are the spins alone, without the orbital moments that spin–orbit coupling brings. The real moments on uranium, and their order, may be quite different, or they may vanish.", "r²SCAN puts the filled 5f levels of uranium too high and the empty ones too low, so the real gap may be much wider than r²SCAN's.", "The ground state's two gaps alone don't show whether spin–orbit coupling has inverted the bands.", "r²SCAN+rVV10 can choose the wrong magnetic order, or give one to a crystal that really has none."], "caution": "Some of these results are doubtful; see the notes after them.", "structure": {"cell": {"a": 16.164, "b": 8.383, "c": 7.205, "beta": 107.96}, "sites": [["Rb", "4i", 0.2665, 0, 0.8339], ["U", "2a", 0, 0, 0], ["U", "4h", 0, 0.2584, 0.5], ["Se", "4i", 0.0972, 0, 0.397], ["Se", "4i", 0.3929, 0, 0.5364], ["Se", "8j", 0.095, 0.2289, 0.8901]], "relaxed_in": "r²SCAN+rVV10", "starting_structure": "a calculated one from the Alexandria database"}, "values": {"refractive_index_at_589_nm": null, "onset_of_direct_absorption_at_1_per_μm_eV": null}, "ground_state": {"method": "r²SCAN+rVV10", "program": "dft", "energy_above_hull_meV_per_atom": 63, "magnetic_order": "ferrimagnetic", "kind_of_order_is_decided_in_this_method": false}, "notes_on_the_results": {"notes": ["The unshifted direct gap is under 0.15 eV. The dipoles grow as one over that gap, and a shift doesn't shrink them, so the absorption near the edge can be far too high. So none of the figures in these notes is given as a value.", "Optical spectrum by independent particles, in the DFT code with r²SCAN+rVV10, without excitons, local fields, phonons or spin–orbit coupling. Every transition is moved up by 0.31 eV, which makes the least direct gap 0.42 eV, as in HSE06. That is also its band gap.", "The transition across r²SCAN+rVV10's least direct gap, at the zone-boundary point k = (0.5, 0.5, −0.5), is weak: its Kane energy 2|p|²/m is 0.21 eV, as a mean over polarisations. The first one at that point whose mean Kane energy is 1 eV or more lies 2.24 eV higher. But absorption is strong just above that gap, from transitions at other k-points, so this one doesn't describe the edge, which is given no Kane energy.", "Averaged over polarisations, absorption reaches 1 per μm (10⁴ cm⁻¹) at 0.42 eV, which is at the band gap of 0.42 eV, and 10 per μm at 0.42 eV. At 589 nm (2.10 eV) it is 9.0 per μm.", "Some polarisation reaches 1 per μm at 0.42 eV, but from 1.17 to 1.34 eV none does, and only at 1.70 eV do they all. So no spread is given. The first polarisation lies along b and the last perpendicular to the bc plane, 90° apart. In between, the strongest absorption falls back to 0.66 per μm, at 1.28 eV.", "Up to 7 eV, the mean ε₂, smoothed by 0.1 eV, has a peak of 4.6 at 4.3 eV.", "With the ions held, the mean permittivity is 13.29 in the static limit, for a long-wave index of 3.65 and a birefringence of 3.010. At 589 nm the mean refractive index is 2.87 (2.29 along a, 3.13 along b and 3.12 perpendicular to the ab plane), with a birefringence of 0.846. That photon's energy lies above the direct gap, so the index there is the real part of a complex one, and can change fast with the wavelength. The mean index doesn't rise from 656 nm to 486, where it is 2.77 and 2.59, so it has no Abbe number.", "Sunlight (AM1.5G) offers 66.8 mA/cm² above the band gap of 0.42 eV, of which a film 500 nm thick on a mirror, with no reflection at its front, absorbs 53.3. With only the radiative loss of a perfect absorber with that gap, the film's efficiency would be 8.1%.", "The shift exceeds the gap that it corrects, so the strength of the absorption near the edge is uncertain. In a magnet one shift for all transitions is crude, and those within an ion's own shell, which colour many such crystals, are missing. With uranium, spin–orbit coupling could lower the edge by anything from almost nothing to about 1.2 eV, and no value from this spectrum is corrected for that. If p, d or f levels of uranium form a band edge, spin–orbit coupling mixes them, which can brighten a weak or forbidden transition, though not one that parity forbids, and can shrink the spread between polarisations. r²SCAN+rVV10 misplaces the f levels of uranium, so the transitions from or to them are unreliable.", "The remaining notes are on the crystal's structure and ground state.", "The magnetic order is undecided, since the lowest states are too close to rank with confidence."], "on_the_method": {"known_error": "Our tests don't cover a spectrum that fails its checks."}}, "run_times": {"this_property": ["HSE06 single point with band energies, 2 runs (13 atoms, 24 k-points, spin-polarised): 7.2 min (bands at 6 k-points) and 12 min (bands at 7 k-points) on 16 vCPUs.", "HSE06 single point with band energies (13 atoms, 24 k-points, bands at 6 k-points, spin-polarised): 7.3 min on 32 vCPUs (Intel Xeon).", "PBEsol+U single point, 2 runs (13 atoms, 6 k-points, spin-polarised): 12 to 73 s each on 4 vCPUs (AMD EPYC).", "PBEsol+U search for the lowest filling of the orbitals (13 atoms, 6 k-points, spin-polarised, light settings): 68 s on 4 vCPUs (AMD EPYC).", "r²SCAN+rVV10 single point with independent-particle optics, 2 runs (13 atoms, 96 k-points, spin-polarised): 3.5 min (1 k-point for the optics, 54 empty bands) and 96 min (115 empty bands, k·p interpolation between the k-points) on 16 vCPUs (Intel Xeon).", "Together these used 36 vCPU-hours."]}}